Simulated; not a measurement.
{"material": "amorphous SiO₂/largely crystalline HfO₂ with an oxide layer of 75% Ra and 25% Y", "family": "dipole layers between amorphous silica and largely crystalline hafnia", "design": {"dopant": "Ra", "codopant": "Y", "share": 25}, "added_cations_1e14_per_cm2": {"Ra": 5.44, "Y": 1.81}, "method": "Learned potentials made this structure. NEP89 quenched the two films, and PET-MAD relaxed them, and then, with every mass set to 25 u, melted the middle of the stack at 5000 K, held it at 3200 K for 4.5 ps, cooled it to 1400 K in 9 ps and then to 100 K, and relaxed it. r²SCAN at 500 eV (PAW, Γ point, dipole correction) then relaxed it for up to 12 steps, towards 0.12 eV/Å. Atoms tagged 0 stayed where the potentials put them, and those tagged 2 moved as one body. The undoped stacks' and crystalline oxides' values were calculated beforehand in the DFT code, with the same PAW files. A threshold shift is the vacuum step of a blank, which is the same stack with a layer of HfO₂, less this stack's.", "check_against_measurements": "This method missed its check: for six elements, differences between mean shifts were 0.32 V off, where 0.25 was allowed and predicting no change gives 0.44. That supports a large change's direction, and not its size. The other quantities are unchecked. No measured shift was compared for Ra. Measured with Y alone, in other stacks: −0.14 V for 0.1 nm of its oxide, and −0.22 V for 0.7 nm (Zheng et al., IEEE Transactions on Electron Devices, 2022).", "limits": "There is no silicon channel, gate metal or fixed charge, and the layer was put at the interface by hand. The potentials have no explicit long-range electrostatics. PET-MAD's energies favour large dipoles more than r²SCAN's do, so it probably exaggerates differences between layers. The slab's free faces can set its gap. The melt's height is fixed by an assumed volume for each oxide, which the added thickness mostly repeats.", "note": "This is one small glass. Its step scatters from glass to glass by 0.6 to 1.2 V, depending on the layer, so only the mean of many is a prediction. A state's shares are as the DFT code divides it among the atoms, and another division would give other shares.", "zero_of_the_shifts": "The blank only adds HfO₂ to HfO₂, which should shift nothing, yet its vacuum step lies 0.26 ± 0.05 V from that of the stack with no layer, for an unknown cause. So the zero of these shifts is unsure by about that much, and those from the blank were mostly more negative than the measured ones.", "threshold_shift_of_all_cells_V": {"mean": -0.952, "standard_error": 0.089, "cells": 128, "mean_from_the_stack_with_no_layer": -0.687}, "r2SCAN": {"vacuum_step_hafnia_less_silica_eV": -2.808, "slab_gap_eV": 3.279, "highest_filled_state_shares": {"O": 0.95, "Si": 0.02, "Hf": 0.0, "Y": 0.01, "Ra": 0.01}, "lowest_empty_state_shares": {"O": 0.4, "Si": 0.0, "Hf": 0.6, "Y": 0.0, "Ra": 0.0}, "threshold_shift_V": 1.22, "largest_force_left_eV_per_angstrom": 0.47, "dopants": {"Ra": {"effective_coordination_number": 5.48, "oxygen_bond_angstrom": 2.757, "share_of_its_oxygens_on_Si": 0.38, "share_of_its_oxygens_on_Hf": 0.62}, "Y": {"effective_coordination_number": 3.78, "oxygen_bond_angstrom": 2.143, "share_of_its_oxygens_on_Si": 0.88, "share_of_its_oxygens_on_Hf": 0.12}}, "Si_O_Si_bridges": 43, "oxygens_on_one_Si": 10, "O_O_bonds": 0}, "structure_from_the_learned_potentials": {"cell_angstrom": [10.5, 10.5, 30.0], "elements": "O Si O O Si O O O O O O O Si Si O O Si Si O O Si O O O O O O Si Si O Si Si O Si Si Si O Si O O O Si Si O O O O O Si Si O O Si Si O O O O O O Si O O O O Si O O O O Si O O O O Hf O O Hf O O O O O O O Hf O O O O O O Hf O O O O Hf O O O Hf Hf O O Hf Hf O O O O O O O O Hf O Hf O Hf Hf O Hf O Hf O Hf O Hf Hf O Hf O O Hf O Hf Hf O O Hf O Hf Y Ra O Ra Ra O Ra Y O O O O Ra O Ra O O", "tags": "11101010001001110000010010011111101100010101111100010010000101001011001012222211221111222121212211221211112221111112122212222121211121212221121111111111111111111", "positions_angstrom": [[2.297, 5.289, 10.015], [5.091, 9.328, 13.874], [2.39, 1.904, 13.147], [10.174, 3.996, 5.284], [8.13, 0.953, 11.253], [6.128, 1.006, 5.761], [5.525, 1.376, 10.224], [4.032, 7.667, 8.385], [0.287, 7.834, 7.599], [8.171, 8.088, 7.949], [6.984, 10.29, 11.465], [9.475, 1.37, 5.675], [5.433, 10.312, 6.656], [3.55, 4.325, 9.622], [9.781, 8.642, 9.93], [9.467, 0.086, 11.655], [9.619, 8.668, 8.349], [2.504, 10.096, 6.917], [2.319, 4.42, 5.662], [2.261, 8.677, 6.115], [0.765, 8.012, 6.055], [6.925, 6.787, 10.04], [1.303, 0.606, 6.544], [10.314, 9.224, 5.444], [8.638, 8.65, 14.768], [5.412, 8.695, 6.338], [7.575, 3.194, 5.585], [1.485, 7.496, 11.732], [5.393, 10.496, 11.116], [5.05, 4.878, 9.84], [7.925, 7.777, 13.626], [2.671, 3.237, 12.278], [10.298, 4.192, 9.866], [4.936, 7.294, 7.081], [5.752, 5.97, 10.814], [0.905, 4.95, 10.778], [6.409, 2.52, 7.888], [6.594, 1.3, 8.949], [6.242, 6.45, 7.528], [3.28, 3.099, 10.715], [8.523, 5.543, 8.507], [9.657, 8.967, 11.485], [10.264, 0.127, 6.328], [8.053, 1.296, 9.652], [2.218, 6.802, 12.942], [4.776, 10.372, 12.628], [4.655, 6.993, 11.353], [8.028, 6.182, 13.987], [9.132, 2.937, 5.992], [0.816, 5.0, 5.916], [6.099, 10.469, 8.139], [2.302, 8.11, 10.473], [6.217, 2.586, 6.263], [9.75, 4.507, 8.381], [0.564, 8.76, 12.271], [9.269, 3.171, 7.596], [0.504, 5.069, 7.514], [4.152, 6.164, 6.204], [0.719, 6.55, 5.351], [4.551, 9.482, 10.219], [3.755, 4.588, 6.435], [6.257, 5.156, 12.143], [2.544, 9.824, 8.509], [3.454, 4.271, 7.998], [5.359, 10.303, 15.128], [7.463, 6.754, 8.521], [3.679, 4.149, 13.199], [8.194, 2.245, 12.191], [3.888, 0.28, 6.515], [4.923, 3.544, 5.936], [3.358, 8.728, 9.433], [9.679, 10.195, 7.791], [3.646, 0.785, 20.93], [2.796, 2.492, 22.696], [0.07, 2.484, 22.891], [4.2, 7.733, 23.187], [2.828, 0.735, 24.647], [8.079, 0.736, 24.648], [8.126, 2.372, 20.511], [4.366, 9.518, 19.128], [0.064, 5.98, 22.896], [8.074, 4.234, 24.662], [8.916, 2.313, 18.706], [6.29, 8.181, 13.626], [6.953, 2.912, 14.916], [3.844, 5.894, 18.955], [9.447, 4.231, 23.187], [2.824, 4.232, 24.657], [0.389, 0.729, 24.706], [3.809, 2.611, 18.914], [2.787, 5.978, 22.699], [3.87, 8.36, 14.248], [8.037, 5.978, 22.701], [8.158, 6.108, 20.543], [8.046, 2.494, 22.701], [0.07, 9.478, 22.888], [9.054, 4.062, 16.342], [4.05, 7.712, 21.021], [1.537, 2.483, 24.279], [8.076, 7.731, 24.652], [1.568, 7.567, 20.536], [5.635, 7.738, 24.716], [5.27, 7.513, 19.245], [5.209, 1.02, 19.281], [8.514, 8.068, 12.15], [1.474, 4.416, 20.344], [4.2, 4.235, 23.186], [6.788, 2.486, 24.284], [5.316, 9.483, 22.895], [1.388, 9.684, 19.165], [9.309, 0.764, 21.076], [9.285, 6.282, 18.914], [9.351, 7.78, 21.058], [3.985, 4.222, 21.046], [7.04, 8.068, 19.964], [0.385, 7.732, 24.711], [5.167, 4.219, 19.08], [5.64, 0.735, 24.709], [9.452, 7.729, 23.184], [5.633, 4.234, 24.715], [8.258, 9.554, 20.598], [4.206, 0.736, 23.183], [2.824, 7.731, 24.654], [6.784, 5.984, 24.287], [5.321, 2.487, 22.894], [0.012, 0.696, 18.148], [5.313, 5.986, 22.9], [2.826, 9.372, 20.526], [2.794, 9.482, 22.698], [2.717, 5.902, 20.655], [0.154, 7.877, 19.13], [8.875, 4.238, 20.956], [1.536, 9.479, 24.279], [1.209, 0.496, 16.642], [8.046, 9.482, 22.699], [2.51, 2.645, 20.527], [0.382, 4.23, 24.713], [9.457, 0.731, 23.181], [6.786, 9.483, 24.281], [6.202, 2.785, 20.053], [1.115, 1.916, 19.341], [1.532, 5.978, 24.283], [6.333, 5.706, 19.833], [7.754, 2.648, 16.768], [4.232, 6.337, 13.247], [0.588, 4.341, 17.807], [9.059, 1.062, 16.539], [7.284, 9.638, 16.665], [0.147, 0.846, 14.101], [6.845, 0.4, 20.242], [4.378, 2.22, 15.018], [7.698, 4.088, 13.219], [6.286, 4.081, 17.472], [6.085, 1.322, 17.561], [5.504, 7.603, 17.356], [9.333, 9.495, 18.8], [2.825, 8.729, 16.554], [1.19, 3.971, 12.048], [7.729, 6.206, 16.577], [1.006, 7.107, 17.601], [0.353, 6.409, 11.199]]}, "structure_after_r2SCAN": {"cell_angstrom": [10.5, 10.5, 30.0], "elements": "O Si O O Si O O O O O O O Si Si O O Si Si O O Si O O O O O O Si Si O Si Si O Si Si Si O Si O O O Si Si O O O O O Si Si O O Si Si O O O O O O Si O O O O Si O O O O Si O O O O Hf O O Hf O O O O O O O Hf O O O O O O Hf O O O O Hf O O O Hf Hf O O Hf Hf O O O O O O O O Hf O Hf O Hf Hf O Hf O Hf O Hf O Hf Hf O Hf O O Hf O Hf Hf O O Hf O Hf Y Ra O Ra Ra O Ra Y O O O O Ra O Ra O O", "tags": "11101010001001110000010010011111101100010101111100010010000101001011001012222211221111222121212211221211112221111112122212222121211121212221121111111111111111111", "positions_angstrom": [[2.263, 5.358, 9.962], [5.032, 9.627, 13.888], [2.558, 2.067, 13.17], [10.174, 3.996, 5.284], [8.118, 1.105, 11.322], [6.128, 1.006, 5.761], [5.461, 1.41, 10.157], [4.032, 7.667, 8.385], [0.287, 7.834, 7.599], [8.171, 8.088, 7.949], [6.919, 10.506, 11.579], [9.475, 1.37, 5.675], [5.433, 10.312, 6.656], [3.558, 4.438, 9.611], [9.816, 8.677, 9.924], [9.458, 0.196, 11.628], [9.619, 8.668, 8.349], [2.504, 10.096, 6.917], [2.319, 4.42, 5.662], [2.261, 8.677, 6.115], [0.765, 8.012, 6.055], [6.968, 6.843, 10.043], [1.303, 0.606, 6.544], [10.314, 9.224, 5.444], [8.872, 8.813, 14.684], [5.412, 8.695, 6.338], [7.575, 3.194, 5.585], [1.486, 7.579, 11.726], [5.343, 10.573, 11.102], [4.997, 5.11, 9.82], [7.928, 8.075, 13.617], [2.761, 3.404, 12.308], [10.295, 4.229, 9.882], [4.936, 7.294, 7.081], [5.82, 6.038, 10.864], [0.909, 5.006, 10.769], [6.409, 2.52, 7.888], [6.594, 1.3, 8.949], [6.242, 6.45, 7.528], [3.376, 3.26, 10.761], [8.523, 5.543, 8.507], [9.658, 9.088, 11.453], [10.264, 0.127, 6.328], [8.022, 1.377, 9.705], [2.238, 6.954, 12.959], [4.598, 10.432, 12.54], [4.851, 7.128, 11.516], [7.713, 6.515, 14.014], [9.132, 2.937, 5.992], [0.816, 5.0, 5.916], [6.099, 10.469, 8.139], [2.357, 8.13, 10.481], [6.217, 2.586, 6.263], [9.75, 4.507, 8.381], [0.57, 8.864, 12.226], [9.269, 3.171, 7.596], [0.504, 5.069, 7.514], [4.152, 6.164, 6.204], [0.719, 6.55, 5.351], [4.611, 9.489, 10.175], [3.755, 4.588, 6.435], [6.355, 5.082, 12.059], [2.544, 9.824, 8.509], [3.454, 4.271, 7.998], [5.102, 10.737, 15.053], [7.463, 6.754, 8.521], [3.669, 4.38, 13.259], [8.26, 2.374, 12.286], [3.888, 0.28, 6.515], [4.923, 3.544, 5.936], [3.391, 8.752, 9.421], [9.679, 10.195, 7.791], [3.962, 1.682, 20.96], [3.148, 3.396, 22.708], [0.422, 3.388, 22.902], [4.552, 8.638, 23.198], [3.18, 1.64, 24.659], [8.432, 1.64, 24.659], [8.497, 3.261, 20.501], [4.69, 10.381, 19.199], [0.416, 6.885, 22.907], [8.426, 5.139, 24.673], [9.239, 3.243, 18.7], [6.471, 8.855, 13.752], [7.114, 3.171, 14.993], [4.292, 6.847, 18.953], [9.799, 5.135, 23.198], [3.176, 5.137, 24.668], [0.741, 1.633, 24.717], [4.181, 3.49, 18.91], [3.139, 6.882, 22.71], [4.017, 8.486, 14.399], [8.389, 6.883, 22.712], [8.524, 7.005, 20.56], [8.398, 3.399, 22.712], [0.422, 10.383, 22.899], [9.236, 4.738, 16.16], [4.416, 8.597, 21.064], [1.889, 3.388, 24.29], [8.428, 8.636, 24.663], [1.943, 8.442, 20.608], [5.987, 8.643, 24.728], [5.713, 8.421, 19.311], [5.572, 1.864, 19.317], [8.481, 8.225, 12.109], [1.885, 5.317, 20.26], [4.552, 5.139, 23.197], [7.14, 3.391, 24.295], [5.668, 10.387, 22.906], [1.717, 10.538, 19.21], [9.68, 1.653, 21.097], [9.647, 7.151, 18.963], [9.752, 8.677, 21.084], [4.368, 5.137, 21.061], [7.34, 8.895, 20.348], [0.737, 8.636, 24.722], [5.552, 5.093, 19.034], [5.992, 1.639, 24.72], [9.804, 8.634, 23.195], [5.985, 5.139, 24.726], [8.626, 10.442, 20.575], [4.558, 1.641, 23.194], [3.176, 8.636, 24.665], [7.136, 6.888, 24.298], [5.673, 3.392, 22.905], [0.368, 1.497, 18.07], [5.665, 6.891, 22.911], [3.165, 10.249, 20.55], [3.146, 10.386, 22.709], [3.118, 6.79, 20.626], [0.528, 8.732, 19.193], [9.241, 5.124, 21.014], [1.888, 10.383, 24.29], [1.607, 1.211, 16.631], [8.398, 10.386, 22.71], [2.851, 3.525, 20.456], [0.734, 5.135, 24.724], [9.809, 1.635, 23.192], [7.138, 10.388, 24.292], [6.583, 3.68, 20.03], [1.485, 2.804, 19.25], [1.884, 6.883, 24.294], [6.82, 6.577, 19.622], [8.033, 3.352, 16.759], [4.221, 6.512, 13.345], [0.75, 5.205, 17.78], [9.412, 1.794, 16.599], [7.496, 10.553, 16.066], [0.432, 0.909, 13.944], [7.213, 1.299, 20.304], [4.385, 2.675, 15.223], [7.826, 4.317, 13.299], [6.524, 4.822, 17.389], [6.34, 1.982, 17.583], [6.109, 8.7, 17.487], [9.666, 10.318, 18.8], [3.279, 9.474, 16.736], [1.243, 4.054, 12.05], [8.074, 7.001, 16.629], [1.437, 7.877, 17.757], [0.368, 6.461, 11.232]]}, "run_times": ["melt and quench of 2 cells with the learned potential PET-MAD, 64 runs (161 atoms): 4,298 to 8,013 s each on 4 vCPUs (AMD EPYC).", "r²SCAN relaxation, 128 runs (161 atoms): 317 to 2,439 s each on 16 vCPUs (AMD EPYC, Intel Xeon).", "HSE06 single point, 4 runs (161 atoms): 705 to 939 s each on 16 vCPUs (AMD EPYC, Intel Xeon)."]}